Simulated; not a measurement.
{"formula": "Mg2Rh4Ga3", "space_group": "C2/m", "property": "relaxed structure and formation energy", "method": {"name": "r²SCAN", "program": "dft", "known_error": "On alloys and other crystals with few anions or none in our tests, it missed measured formation enthalpies by 0.05 eV per atom and volumes by 1.5% on average. Its competing phases and elements may have used any of our builds. Put on one zero, their energies agreed within 0.13 meV per atom in nine of ten, but about one magnetic run in fifty ended in another state."}, "notes": ["A learned potential took the relaxation's first steps, and DFT finished it. No distortion of lower symmetry was looked for, except any that an order of spins or orbitals brings, so the crystal may be unstable against one.", "The hull is built from a list of measured and predicted phases of these elements, in the same method. Most of those were relaxed by a learned potential and then loosely by DFT, which in a few left the potential's cell as it was.", "In our tests the cohesive energies of 22 transition metals missed by 0.4 eV per atom on average, and a compound carries its elements' errors in proportion.", "The states at the Fermi level are averaged over about 0.1 eV.", "A label such as Rh1 counts that element's sites, in the structure's order.", "The formation energy is relative to hcp Mg, fcc Rh and α-Ga.", "Our list of phases has no other structure of this formula, so none was compared."], "structure": {"cell": {"a": 7.539, "b": 4.318, "c": 8.22, "beta": 98.6}, "sites": [["Mg", "4i", 0.3737, 0, 0.2247], ["Rh", "4i", 0.0579, 0, 0.3257], ["Rh", "4i", 0.3158, 0, 0.8997], ["Ga", "2a", 0, 0, 0], ["Ga", "4i", 0.2601, 0, 0.596]], "relaxed_in": "r²SCAN", "before_relaxation": {"source": "a calculated one from the Alexandria database", "space_group": "C2/m", "cell": {"a": 7.606, "b": 4.369, "c": 8.28, "beta": 98.38}, "sites": [["Mg", "4i", 0.3727, 0, 0.2259], ["Rh", "4i", 0.0566, 0, 0.3264], ["Rh", "4i", 0.3163, 0, 0.9003], ["Ga", "2a", 0, 0, 0], ["Ga", "4i", 0.2631, 0, 0.5955]]}}, "values": {"formation_energy_eV_per_atom": -0.666, "energy_above_hull_meV_per_atom": 57, "cohesive_energy_eV_per_atom": 4.41, "band_gap_eV": 0.0, "states_at_fermi_level_per_eV_per_atom": 0.29, "unenhanced_sommerfeld_coefficient_mJ_per_K2_per_mol_of_atoms": 0.68, "density_g_per_cm3": 8.4, "volume_Å3_per_atom": 14.7, "magnetic_order": "none", "dimensions_of_bonding": 3, "is_polar": false, "nearest_neighbours_Å": {"Rh–Ga": 2.47, "Mg–Rh": 2.63}, "neighbours": {"Mg": "7 Rh at 2.63 to 2.70 Å and 7 Ga at 2.88 to 3.29 Å", "Rh1": "5 Ga at 2.50 to 2.65 Å, 3 Mg (2 at 2.63 and 1 at 2.64 Å) and 4 Rh (2 at 3.09, 1 at 3.12 and 1 at 3.13 Å)", "Rh2": "4 Ga (1 at 2.47 and 3 at 2.63 Å), 4 Mg (1 at 2.64, 1 at 2.69 and 2 at 2.70 Å) and 6 Rh at 2.98 to 3.13 Å", "Ga1": "8 Rh (6 at 2.63 and 2 at 2.65 Å) and 6 Mg (4 at 3.08 and 2 at 3.13 Å)", "Ga2": "5 Rh at 2.47 to 2.59 Å, 2 Ga at 2.66 Å and 4 Mg (2 at 2.88, 1 at 2.93 and 1 at 3.29 Å)"}, "lowest_mixture_of_other_formulas": [{"formula": "MgRh3Ga2", "space_group": "P-3m1", "share_of_atoms": 0.75, "formation_energy_eV_per_atom": -0.778, "structure_is_by_analogy": true}, {"formula": "Mg3Rh2Ga2", "space_group": "R-3m", "share_of_atoms": 0.194, "formation_energy_eV_per_atom": -0.551, "structure_is_by_analogy": true}, {"formula": "MgRhGa2", "space_group": "P2_1/c", "share_of_atoms": 0.056, "formation_energy_eV_per_atom": -0.572, "structure_is_by_analogy": true}], "energy_above_that_mixture_meV_per_atom": 57}, "notes_on_the_results": {"notes": ["No lower state came from starting with parallel spins."]}, "run_times": {"relaxation_and_ground_state": ["The learned potential PET-MAD, first guess at the structure, which DFT may not use (9 atoms): 10 s on 4 vCPUs (AMD EPYC).", "r²SCAN single point, 2 runs (9 atoms): 9 s (72 k-points, spin-polarised) and 9 s (256 k-points, light settings) on 4 vCPUs (AMD EPYC).", "r²SCAN single point, 3 runs (9 atoms): from 6 s (720 k-points) to 10 s (256 k-points, spin-polarised, light settings) on 16 vCPUs (AMD EPYC), summing to 24 s.", "r²SCAN relaxation (9 atoms, 300 k-points, 5 steps): 10 s on 16 vCPUs (AMD EPYC).", "r²SCAN single point with band energies (9 atoms, 324 k-points, bands at 458 k-points): 14 s on 16 vCPUs (AMD EPYC).", "Together these used 15 vCPU-minutes."]}}